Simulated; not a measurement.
{"formula": "Ba2AgCuSe2F2", "space_group": "P-4m2", "property": "refractive index and optical absorption", "method": {"name": "r²SCAN by independent particles, moved to HSE06's gap, without excitons, local fields, phonons or spin–orbit coupling", "program": "dft", "known_error": "In our tests on 54 crystals with direct gaps over 1.2 eV, it missed the refractive index measured below the gap by 3% on average, while Abbe numbers were about a quarter too high, and absorption near the edge was often only half the measured."}, "notes": ["The onsets share the error of HSE06's gap. In our tests on 80 compounds of Cu or Ag, HSE06 missed the measured gap by 0.35 eV on average, and was usually too narrow.", "The remaining notes are on the crystal's structure and ground state.", "r²SCAN puts Cu's and Ag's filled d levels too high, so such a compound's gap is typically 0.6 to 1.1 eV too narrow, and can close."], "caution": "Some of these results are doubtful; see the notes after them.", "values": {"refractive_index_at_long_wavelengths": 2.29, "electronic_permittivity": 5.22, "refractive_index_at_589_nm": 2.44, "refractive_index_at_589_nm_by_polarisation": {"across c": 2.49, "along c": 2.33}, "birefringence_at_long_wavelengths": 0.095, "birefringence_at_589_nm": 0.155, "abbe_number": null, "onset_of_direct_absorption_at_1_per_μm_eV": 2.46, "onset_above_band_gap_eV": 0.04, "onset_of_direct_absorption_at_10_per_μm_eV": 3.51, "direct_absorption_at_589_nm_per_μm": 0, "efficiency_of_an_ideal_solar_cell_0.5_μm_thick_by_direct_absorption_percent": 12.6}, "structure": {"cell": {"a": 4.302, "c": 9.312}, "sites": [["Ag", "1a", 0, 0, 0], ["Ba", "2g", 0, 0.5, 0.3354], ["Cu", "1b", 0.5, 0.5, 0], ["Se", "2g", 0, 0.5, 0.8316], ["F", "1c", 0.5, 0.5, 0.5], ["F", "1d", 0, 0, 0.5]], "relaxed_in": "r²SCAN", "starting_structure": "a calculated one from the Open Quantum Materials Database"}, "ground_state": {"method": "r²SCAN", "program": "dft", "energy_above_hull_meV_per_atom": 27, "magnetic_order": "none"}, "notes_on_the_results": {"notes": ["Every transition is moved up by 0.68 eV, which makes the least direct gap 2.41 eV, as in HSE06. That is also its band gap.", "The transition across r²SCAN's least direct gap, at Γ, is allowed: its Kane energy 2|p|²/m is 1.75 eV, as a mean over polarisations (2.6 across c and 0.00 along c). That is summed over the 2 transitions within about 0.03 eV of the lowest.", "Some polarisation reaches 1 per μm at 2.44 eV, and at 3.09 eV all of them do, a spread of 0.66 eV. By axis, it is first reached at 2.44 eV across c and 3.09 eV along c.", "Up to 9 eV, the mean ε₂, smoothed, has peaks of 5.4 at 4.7 eV, 7.9 at 5.9 eV and 5.5 at 7.6 eV.", "The mean index rises by 0.1682 from 656 to 486 nm, for an Abbe number of 8.6, which doesn't count, since the crystal absorbs at or near those wavelengths.", "Sunlight (AM1.5G) offers 7.3 mA/cm² above the band gap of 2.41 eV, of which a film 500 nm thick on a mirror, with no reflection at its front, absorbs 6.5. With only the radiative loss of a perfect absorber with that gap, a film's efficiency would be 12.6%.", "Spin–orbit coupling, which is left out, narrows the band gap by 0.05 eV, and may move the onsets by as much."]}, "run_times": {"this_property": ["HSE06 single point (8 atoms, 64 k-points): 16 s on 16 vCPUs (AMD EPYC).", "r²SCAN single point with independent-particle optics, 2 runs (8 atoms, 100 k-points): 15 s (1 k-point for the optics, 24 empty bands) and 3.4 min (44 empty bands) on 4 vCPUs (AMD EPYC).", "Together these used 19 vCPU-minutes."]}}